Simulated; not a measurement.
{"formula": "CrZr3S8", "space_group": "R-3m", "property": "magnetic moments under pressure", "method": {"name": "r²SCAN+rVV10, from cells of slightly less and more volume with the shape and atoms relaxed, at 0 K", "program": "dft", "known_error": "In our tests of r²SCAN on three strongly magnetic metals, the net moment's fall with pressure was within 12% of the measured one in two of them, but three times too small in YFe₂, and in 29 crystals whose d ln m/d ln V was 1 or more, another meta-GGA found no magnetic order in half, and typically differed by a factor of two in the rest."}, "notes": ["The remaining notes are on the crystal's structure and ground state.", "Without a U, r²SCAN+rVV10 can turn an insulating sulfide or selenide with moments into a metal, as r²SCAN did GaV₄S₈ in our tests, though most such metals had no gap in HSE06 either.", "r²SCAN+rVV10 can give a metal moments that are too large, or that the real one lacks, and can choose the wrong order."], "caution": "The crystal's structure or ground state is in some doubt; see the notes after the results.", "structure": {"cell": {"a": 7.206, "c": 17.579}, "sites": [["Cr", "3a", 0, 0, 0], ["Zr", "9e", 0.5, 0, 0], ["S", "6c", 0, 0, 0.2494], ["S", "18h", 0.1591, 0.8409, 0.0802]], "relaxed_in": "r²SCAN+rVV10", "starting_structure": "a guess, made by putting other elements into a known structure and scaling its cell"}, "values": {"log_moment_slope_with_log_volume": null, "hydrostatic_bulk_modulus_GPa": null}, "ground_state": {"method": "r²SCAN+rVV10", "program": "dft", "energy_above_hull_meV_per_atom": 114, "magnetic_order": "antiferromagnetic", "kind_of_order_is_decided_in_this_method": false}, "notes_on_the_results": {"notes": ["Under pressure the cell shears or folds, by up to 5.4%, so no slope is given.", "The remaining notes are on the crystal's structure and ground state.", "The crystal's relaxation moved far from the starting structure.", "The crystal's relaxation began in space group C2/m with 12 atoms in the primitive cell, and ended within 0.03 Å of the higher symmetry of space group R-3m.", "The magnetic order is undecided, since the lowest states are too close to rank with confidence.", "The ground state's Fermi level lies about 0.3 eV below a gap of about 1.1 eV, with 2 holes between them for every 24 atoms."]}, "run_times": {"this_property": ["r²SCAN+rVV10 relaxation in a fixed cell, 7 runs (24 atoms, 192 k-points, spin-polarised): from 38 s (1 step) to 77 s (4 steps) on 16 vCPUs (AMD EPYC), summing to 6.7 min."]}}